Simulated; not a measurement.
{"formula": "Ca2Ga2O5", "space_group": "Ima2", "property": "core-level binding energy in X-ray photoemission", "of": {"line": "Ga 2p3/2"}, "method": {"name": "HSE06 without the valence electrons' spin–orbit coupling, with a core electron taken out of one atom in a supercell of 108 atoms, and the valence electrons relaxed (ΔSCF)", "program": "dft", "known_error": "In our tests without moments, this calculation in HSE06 put 15 measured lines of elements past Ti too low by 0.4 to 2.8 eV, so only differences between one element's crystals should be set against measurements."}, "notes": ["The hole leaves the supercell charged. The DFT code adds 0.52 eV for its periodic images, with the electrons' permittivity of 3.6 to 3.7 that it gives in r²SCAN.", "Counted from the valence band's top, an energy tells as much of that top as of the atom's charge, and a spectrum that is counted from the Fermi level would lie higher.", "The sites of Ga are numbered as the structure lists them, and a value without a site is the mean over its atoms.", "The energies are the calculation's own, with no measured line to set their scale. In the supercell, the DFT code's search for a lower state of the electrons was off. Satellites, vibrations and surfaces are left out.", "The remaining notes are on the crystal's structure and ground state.", "The gap in r²SCAN is typically 20 to 30% too narrow, by our tests."], "structure": {"cell": {"a": 14.581, "b": 5.57, "c": 5.351}, "sites": [["Ca", "8c", 0.1071, 0.0276, 0], ["Ga", "4a", 0, 0, 0.4884], ["Ga", "4b", 0.25, 0.5706, 0.0354], ["O", "4b", 0.25, 0.6238, 0.3855], ["O", "8c", 0.0142, 0.7458, 0.2401], ["O", "8c", 0.1411, 0.0702, 0.4581]], "relaxed_in": "r²SCAN", "starting_structure": "a calculated one from the Materials Project"}, "values": {"binding_energy_from_the_valence_band_top_eV": 1112.37, "binding_energy_from_the_valence_band_top_by_site_eV": {"Ga1": 1112.2, "Ga2": 1112.54}, "counted_from": "the valence band's top"}, "ground_state": {"method": "r²SCAN", "program": "dft", "energy_above_hull_meV_per_atom": 9, "magnetic_order": "none"}, "notes_on_the_results": {"notes": ["The same calculation in plain r²SCAN gives a mean of 1118.51 eV. Part of that difference is the core's own, and alike in all of the element's crystals."]}, "run_times": {"this_property": ["HSE06 single point (18 atoms, 24 k-points): 53 s on 16 vCPUs (AMD EPYC).", "r²SCAN DFPT permittivity and Born charges with their ground state (18 atoms, 48 k-points, 576-point k-mesh for the field's response in a reduced basis): 2.9 min on 16 vCPUs (AMD EPYC).", "pydefect, image-charge correction: 2 s on 4 vCPUs (Intel Xeon).", "HSE06 ΔSCF core-level binding energy from a ground state and a spin-polarised core-hole run, 2 runs (108 atoms, 4 k-points): 38 to 46 min each on 32 vCPUs (AMD EPYC).", "r²SCAN single point (18 atoms, 24 k-points): 5 s on 4 vCPUs (AMD EPYC).", "r²SCAN ΔSCF core-level binding energy from a ground state and a spin-polarised core-hole run, 2 runs (108 atoms, 4 k-points): 74 to 88 s each on 16 vCPUs (AMD EPYC).", "Together these used 47 vCPU-hours."]}}